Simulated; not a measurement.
{"material": "amorphous Y₀.₇Hf₀.₃O₁.₆₅ on GaN", "family": "amorphous insulators on GaN and silicon carbide", "design": {"channel": "GaN", "host": "Y", "guest": "Hf", "share": 0.3, "nitrogen": 0}, "what": "one periodic stack of amorphous Y₀.₇Hf₀.₃O₁.₆₅ and GaN(0001), with two interfaces", "formula": "Ga120Hf12Y28H18N120O75", "method": "Quenched from the melt with the learned potential PET-MAD, and partly relaxed in r²SCAN with the channel's inner planes held. The barriers use this stack's line-up, HSE06 edges for the channel, and dielectric-dependent PBE0 edges for the vibrating glass. The channel is two mirrored halves, whose backs are capped with hydrogen and face each other across a gap.", "check_against_measurements": {"summary": "Barriers for holes were compared with 18 photoemission values from three groups, mostly of simple oxides on GaN. A change of insulator within one group's values was 0.63 eV off, against 1.03 eV for predicting no change, but among the metal oxides alone it was hardly better than predicting no change. Barriers for electrons failed the same check (1.6 eV off, no better than no change), and oxynitrides, the interface's own dipole and the other properties are unchecked.", "properties": {"barrier for holes": {"bar": "missed, with an error in a change of 0.63 eV, where 0.5 was allowed and predicting no change gives 1.03", "least_change_taken_as_resolved": "0.65 eV"}}, "failed": {"barrier for electrons": "an error in a change of 1.63 eV, against a bar of 0.50 and 1.60 for predicting no change"}}, "known_limit": "Against 12 measured cases on GaN and SiC, ten of this method's conduction edges were within about 0.8 eV, as often high as low. MgO's was about 3 eV too low, and that of an oxide of Al and Ti 1.5 eV too high. So a change in the barrier for electrons between insulators was no better than predicting none.", "caveats": ["By our own rule, a cell is partly crystallised if its cations' strongest Bragg peak is over half a perfect crystal's. Glassy ones have 0.15 to 0.4 of it, and some lie between.", "The hybrid's gaps of these glasses can miss those of real films by about 2 eV either way. Silica's is 9.9 eV against a measured 8.9 (Afanas'ev and Stesmans, 2000), and MgO's barriers on GaN are 2.3 eV for holes and 0.1 for electrons, against a measured 1.2 and 2.8 (Supardan and colleagues, 2019)."], "quench_ps": 13.8, "partly_crystallised": false, "strongest_bragg_peak_of_the_cations": 0.338, "barriers_ev": {"electrons": 1.602, "holes": 1.139}, "r2scan_gap_at_one_k_point_ev": 2.409, "largest_force_left_ev_angstrom": 0.094, "structure_from_learned_potential": {"lattice_angstrom": [[9.567, 5.524, 0.0], [-9.567, 5.524, 0.0], [0.0, 0.0, 45.736]], "sites_fractional": [["Ga", 0.0048, 0.4947, 0.6146], ["Ga", 0.1684, 0.8332, 0.6149], ["Ga", 0.9985, 0.9977, 0.6046], ["Ga", 0.1704, 0.3334, 0.6127], ["Ga", 0.3401, 0.6634, 0.6146], ["Ga", 0.3349, 0.1633, 0.6154], ["Ga", 0.5036, 0.4985, 0.6147], ["Ga", 0.6668, 0.831, 0.6117], ["Ga", 0.4991, 0.0002, 0.614], ["Ga", 0.6661, 0.3277, 0.6129], ["Ga", 0.8316, 0.6571, 0.6154], ["Ga", 0.8356, 0.1662, 0.6111], ["N", 0.1691, 0.6658, 0.601], ["N", 0.3318, 0.9978, 0.5996], ["N", 0.1689, 0.1638, 0.5994], ["N", 0.3374, 0.4973, 0.599], ["N", 0.5004, 0.8338, 0.5994], ["N", 0.499, 0.3296, 0.5999], ["N", 0.6698, 0.6639, 0.5994], ["N", 0.8334, 0.9983, 0.5973], ["N", 0.6672, 0.163, 0.5985], ["N", 0.8369, 0.4949, 0.6], ["N", 0.9981, 0.8283, 0.6004], ["N", 0.004, 0.3319, 0.5984], ["Ga", 0.1672, 0.6662, 0.5577], ["Ga", 0.3333, 0.9999, 0.5571], ["Ga", 0.1695, 0.1686, 0.5559], ["Ga", 0.3347, 0.5005, 0.5568], ["Ga", 0.4992, 0.8334, 0.5569], ["Ga", 0.4998, 0.3332, 0.5572], ["Ga", 0.667, 0.6656, 0.557], ["Ga", 0.8315, 0.9998, 0.5549], ["Ga", 0.6659, 0.166, 0.5564], ["Ga", 0.834, 0.499, 0.5573], ["Ga", 0.9998, 0.8299, 0.5563], ["Ga", 0.0008, 0.334, 0.5563], ["N", 0.0, 0.5, 0.5427], ["N", 0.1667, 0.8333, 0.5427], ["N", 0.0, 0.0, 0.5427], ["N", 0.1667, 0.3333, 0.5427], ["N", 0.3333, 0.6667, 0.5427], ["N", 0.3333, 0.1667, 0.5427], ["N", 0.5, 0.5, 0.5427], ["N", 0.6667, 0.8333, 0.5427], ["N", 0.5, 0.0, 0.5427], ["N", 0.6667, 0.3333, 0.5427], ["N", 0.8333, 0.6667, 0.5427], ["N", 0.8333, 0.1667, 0.5427], ["Ga", 0.0, 0.5, 0.4999], ["Ga", 0.1667, 0.8333, 0.4999], ["Ga", 0.0, 0.0, 0.4999], ["Ga", 0.1667, 0.3333, 0.4999], ["Ga", 0.3333, 0.6667, 0.4999], ["Ga", 0.3333, 0.1667, 0.4999], ["Ga", 0.5, 0.5, 0.4999], ["Ga", 0.6667, 0.8333, 0.4999], ["Ga", 0.5, 0.0, 0.4999], ["Ga", 0.6667, 0.3333, 0.4999], ["Ga", 0.8333, 0.6667, 0.4999], ["Ga", 0.8333, 0.1667, 0.4999], ["N", 0.1667, 0.6667, 0.4859], ["N", 0.3333, 1.0, 0.4859], ["N", 0.1667, 0.1667, 0.4859], ["N", 0.3333, 0.5, 0.4859], ["N", 0.5, 0.8333, 0.4859], ["N", 0.5, 0.3333, 0.4859], ["N", 0.6667, 0.6667, 0.4859], ["N", 0.8333, 1.0, 0.4859], ["N", 0.6667, 0.1667, 0.4859], ["N", 0.8333, 0.5, 0.4859], ["N", 0.0, 0.8333, 0.4859], ["N", 1.0, 0.3333, 0.4859], ["Ga", 0.1667, 0.6667, 0.4431], ["Ga", 0.3333, 1.0, 0.4431], ["Ga", 0.1667, 0.1667, 0.4431], ["Ga", 0.3333, 0.5, 0.4431], ["Ga", 0.5, 0.8333, 0.4431], ["Ga", 0.5, 0.3333, 0.4431], ["Ga", 0.6667, 0.6667, 0.4431], ["Ga", 0.8333, 1.0, 0.4431], ["Ga", 0.6667, 0.1667, 0.4431], ["Ga", 0.8333, 0.5, 0.4431], ["Ga", 0.0, 0.8333, 0.4431], ["Ga", 1.0, 0.3333, 0.4431], ["N", 0.0, 0.5, 0.4291], ["N", 0.1667, 0.8333, 0.4291], ["N", 0.0, 0.0, 0.4291], ["N", 0.1667, 0.3333, 0.4291], ["N", 0.3333, 0.6667, 0.4291], ["N", 0.3333, 0.1667, 0.4291], ["N", 0.5, 0.5, 0.4291], ["N", 0.6667, 0.8333, 0.4291], ["N", 0.5, 0.0, 0.4291], ["N", 0.6667, 0.3333, 0.4291], ["N", 0.8333, 0.6667, 0.4291], ["N", 0.8333, 0.1667, 0.4291], ["Ga", 0.0, 0.5, 0.3863], ["Ga", 0.1667, 0.8333, 0.3863], ["Ga", 0.0, 0.0, 0.3863], ["Ga", 0.1667, 0.3333, 0.3863], ["Ga", 0.3333, 0.6667, 0.3863], ["Ga", 0.3333, 0.1667, 0.3863], ["Ga", 0.5, 0.5, 0.3863], ["Ga", 0.6667, 0.8333, 0.3863], ["Ga", 0.5, 0.0, 0.3863], ["Ga", 0.6667, 0.3333, 0.3863], ["Ga", 0.8333, 0.6667, 0.3863], ["Ga", 0.8333, 0.1667, 0.3863], ["N", 0.1667, 0.6667, 0.3723], ["N", 0.3333, 1.0, 0.3723], ["N", 0.1667, 0.1667, 0.3723], ["N", 0.3333, 0.5, 0.3723], ["N", 0.5, 0.8333, 0.3723], ["N", 0.5, 0.3333, 0.3723], ["N", 0.6667, 0.6667, 0.3723], ["N", 0.8333, 1.0, 0.3723], ["N", 0.6667, 0.1667, 0.3723], ["N", 0.8333, 0.5, 0.3723], ["N", 0.0, 0.8333, 0.3723], ["N", 1.0, 0.3333, 0.3723], ["H", 0.3333, 1.0, 0.35], ["H", 0.1667, 0.1667, 0.35], ["H", 0.3333, 0.5, 0.35], ["H", 0.5, 0.8333, 0.35], ["H", 0.6667, 0.6667, 0.35], ["H", 0.6667, 0.1667, 0.35], ["H", 0.8333, 0.5, 0.35], ["H", 0.0, 0.8333, 0.35], ["H", 1.0, 0.3333, 0.35], ["Ga", 0.9988, 0.4953, 0.999], ["Ga", 0.1644, 0.8342, 0.9978], ["Ga", 0.9993, 0.0109, 0.9977], ["Ga", 0.1747, 0.3398, 0.0002], ["Ga", 0.3312, 0.671, 0.0011], ["Ga", 0.3274, 0.1615, 0.0011], ["Ga", 0.5007, 0.5084, 0.0005], ["Ga", 0.6665, 0.8364, 0.0082], ["Ga", 0.5039, 0.0079, 0.0003], ["Ga", 0.6625, 0.3391, 1.0], ["Ga", 0.8384, 0.6733, 0.9994], ["Ga", 0.8321, 0.1716, 0.9999], ["N", 0.1626, 0.6682, 0.0134], ["N", 0.3318, 0.9965, 0.014], ["N", 0.1653, 0.1699, 0.0144], ["N", 0.336, 0.5081, 0.015], ["N", 0.4998, 0.8375, 0.0146], ["N", 0.4934, 0.3366, 0.014], ["N", 0.6707, 0.6707, 0.0145], ["N", 0.8324, 0.0041, 0.0143], ["N", 0.6672, 0.1738, 0.0147], ["N", 0.834, 0.504, 0.0133], ["N", 0.0029, 0.8433, 0.0126], ["N", 0.0037, 0.3333, 0.0141], ["Ga", 0.1652, 0.6669, 0.0563], ["Ga", 0.3326, 0.9989, 0.0566], ["Ga", 0.1664, 0.1672, 0.0567], ["Ga", 0.3333, 0.5004, 0.0572], ["Ga", 0.4982, 0.8338, 0.0578], ["Ga", 0.4991, 0.3333, 0.0566], ["Ga", 0.6674, 0.6652, 0.0578], ["Ga", 0.836, 0.0028, 0.0575], ["Ga", 0.667, 0.1679, 0.0568], ["Ga", 0.8337, 0.5002, 0.0562], ["Ga", 0.0013, 0.8354, 0.0558], ["Ga", 0.0011, 0.3338, 0.0565], ["N", 0.0, 0.5, 0.0708], ["N", 0.1667, 0.8333, 0.0708], ["N", 0.0, 0.0, 0.0708], ["N", 0.1667, 0.3333, 0.0708], ["N", 0.3333, 0.6667, 0.0708], ["N", 0.3333, 0.1667, 0.0708], ["N", 0.5, 0.5, 0.0708], ["N", 0.6667, 0.8333, 0.0708], ["N", 0.5, 0.0, 0.0708], ["N", 0.6667, 0.3333, 0.0708], ["N", 0.8333, 0.6667, 0.0708], ["N", 0.8333, 0.1667, 0.0708], ["Ga", 0.0, 0.5, 0.1136], ["Ga", 0.1667, 0.8333, 0.1136], ["Ga", 0.0, 0.0, 0.1136], ["Ga", 0.1667, 0.3333, 0.1136], ["Ga", 0.3333, 0.6667, 0.1136], ["Ga", 0.3333, 0.1667, 0.1136], ["Ga", 0.5, 0.5, 0.1136], ["Ga", 0.6667, 0.8333, 0.1136], ["Ga", 0.5, 0.0, 0.1136], ["Ga", 0.6667, 0.3333, 0.1136], ["Ga", 0.8333, 0.6667, 0.1136], ["Ga", 0.8333, 0.1667, 0.1136], ["N", 0.1667, 0.6667, 0.1276], ["N", 0.3333, 1.0, 0.1276], ["N", 0.1667, 0.1667, 0.1276], ["N", 0.3333, 0.5, 0.1276], ["N", 0.5, 0.8333, 0.1276], ["N", 0.5, 0.3333, 0.1276], ["N", 0.6667, 0.6667, 0.1276], ["N", 0.8333, 1.0, 0.1276], ["N", 0.6667, 0.1667, 0.1276], ["N", 0.8333, 0.5, 0.1276], ["N", 0.0, 0.8333, 0.1276], ["N", 1.0, 0.3333, 0.1276], ["Ga", 0.1667, 0.6667, 0.1704], ["Ga", 0.3333, 1.0, 0.1704], ["Ga", 0.1667, 0.1667, 0.1704], ["Ga", 0.3333, 0.5, 0.1704], ["Ga", 0.5, 0.8333, 0.1704], ["Ga", 0.5, 0.3333, 0.1704], ["Ga", 0.6667, 0.6667, 0.1704], ["Ga", 0.8333, 1.0, 0.1704], ["Ga", 0.6667, 0.1667, 0.1704], ["Ga", 0.8333, 0.5, 0.1704], ["Ga", 0.0, 0.8333, 0.1704], ["Ga", 1.0, 0.3333, 0.1704], ["N", 0.0, 0.5, 0.1844], ["N", 0.1667, 0.8333, 0.1844], ["N", 0.0, 0.0, 0.1844], ["N", 0.1667, 0.3333, 0.1844], ["N", 0.3333, 0.6667, 0.1844], ["N", 0.3333, 0.1667, 0.1844], ["N", 0.5, 0.5, 0.1844], ["N", 0.6667, 0.8333, 0.1844], ["N", 0.5, 0.0, 0.1844], ["N", 0.6667, 0.3333, 0.1844], ["N", 0.8333, 0.6667, 0.1844], ["N", 0.8333, 0.1667, 0.1844], ["Ga", 0.0, 0.5, 0.2271], ["Ga", 0.1667, 0.8333, 0.2271], ["Ga", 0.0, 0.0, 0.2271], ["Ga", 0.1667, 0.3333, 0.2271], ["Ga", 0.3333, 0.6667, 0.2271], ["Ga", 0.3333, 0.1667, 0.2271], ["Ga", 0.5, 0.5, 0.2271], ["Ga", 0.6667, 0.8333, 0.2271], ["Ga", 0.5, 0.0, 0.2271], ["Ga", 0.6667, 0.3333, 0.2271], ["Ga", 0.8333, 0.6667, 0.2271], ["Ga", 0.8333, 0.1667, 0.2271], ["N", 0.1667, 0.6667, 0.2411], ["N", 0.3333, 1.0, 0.2411], ["N", 0.1667, 0.1667, 0.2411], ["N", 0.3333, 0.5, 0.2411], ["N", 0.5, 0.8333, 0.2411], ["N", 0.5, 0.3333, 0.2411], ["N", 0.6667, 0.6667, 0.2411], ["N", 0.8333, 1.0, 0.2411], ["N", 0.6667, 0.1667, 0.2411], ["N", 0.8333, 0.5, 0.2411], ["N", 0.0, 0.8333, 0.2411], ["N", 1.0, 0.3333, 0.2411], ["H", 0.3333, 1.0, 0.2634], ["H", 0.1667, 0.1667, 0.2634], ["H", 0.3333, 0.5, 0.2634], ["H", 0.5, 0.8333, 0.2634], ["H", 0.6667, 0.6667, 0.2634], ["H", 0.6667, 0.1667, 0.2634], ["H", 0.8333, 0.5, 0.2634], ["H", 0.0, 0.8333, 0.2634], ["H", 1.0, 0.3333, 0.2634], ["O", 0.3766, 0.2278, 0.8539], ["Y", 0.3462, 0.4064, 0.6846], ["Y", 0.6675, 0.0093, 0.6776], ["O", 0.2197, 0.6243, 0.8207], ["O", 0.8484, 0.2662, 0.9038], ["Y", 0.5657, 0.4328, 0.7432], ["O", 0.0227, 0.5826, 0.7122], ["O", 0.0249, 0.373, 0.7683], ["O", 0.3135, 0.7063, 0.7194], ["O", 0.629, 0.3361, 0.9609], ["Y", 0.1232, 0.9837, 0.683], ["O", 0.269, 0.9607, 0.8991], ["Y", 0.6006, 0.29, 0.8096], ["O", 0.1213, 0.6731, 0.7702], ["O", 0.3019, 0.1307, 0.9615], ["O", 0.6887, 0.9704, 0.8501], ["O", 0.0636, 0.6518, 0.8853], ["O", 0.5161, 0.5046, 0.6547], ["Y", 0.9758, 0.6183, 0.9339], ["O", 0.3498, 0.3119, 0.7657], ["O", 0.1609, 0.4103, 0.7085], ["O", 0.6414, 0.2493, 0.8554], ["O", 0.6105, 0.731, 0.7808], ["O", 0.7092, 0.8324, 0.899], ["O", 0.09, 0.9923, 0.8503], ["Y", 0.4152, 0.6132, 0.8058], ["O", 0.5115, 0.2307, 0.9083], ["Y", 0.8355, 0.4628, 0.6806], ["O", 0.5107, 0.5399, 0.9603], ["Y", 0.6898, 0.6971, 0.6797], ["Hf", 0.5526, 0.8387, 0.8798], ["Y", 0.5084, 0.743, 0.7391], ["Hf", 0.167, 0.2999, 0.7748], ["O", 0.8441, 0.2556, 0.7044], ["O", 0.5018, 0.0224, 0.654], ["O", 0.7749, 0.5238, 0.9094], ["O", 0.1708, 0.3187, 0.6525], ["O", 0.5166, 0.0112, 0.9605], ["Hf", 0.1304, 0.843, 0.8665], ["O", 0.3268, 0.1542, 0.6561], ["O", 0.2534, 0.9853, 0.7851], ["O", 0.8251, 0.6309, 0.6551], ["Y", 0.198, 0.5525, 0.8679], ["O", 0.2989, 0.5248, 0.7653], ["Hf", 0.0044, 0.2714, 0.6801], ["Y", 0.8223, 0.1999, 0.8601], ["O", 0.2733, 0.4106, 0.8531], ["O", 0.06, 0.7557, 0.825], ["O", 0.8257, 0.1747, 0.9606], ["O", 0.9763, 0.4178, 0.8482], ["Y", 0.0589, 0.9845, 0.8016], ["O", 0.4768, 0.6788, 0.8516], ["O", 0.6591, 0.3093, 0.653], ["Y", 0.7056, 0.1953, 0.744], ["Y", 0.3573, 0.8685, 0.933], ["Y", 0.6983, 0.6539, 0.9256], ["O", 0.2158, 0.3673, 0.9599], ["O", 0.9977, 0.4753, 0.9594], ["Y", 0.5002, 0.484, 0.8597], ["O", 0.1555, 0.8227, 0.9558], ["O", 0.4732, 0.5115, 0.9074], ["O", 0.1217, 0.2091, 0.8133], ["Hf", 0.309, 0.1195, 0.7494], ["O", 0.4461, 0.8377, 0.7912], ["O", 0.3465, 0.651, 0.654], ["O", 0.8499, 0.692, 0.9593], ["O", 0.1577, 0.8359, 0.6553], ["O", 0.7951, 0.4842, 0.8173], ["O", 0.6842, 0.848, 0.6509], ["O", 0.7194, 0.1862, 0.7992], ["O", 0.9166, 0.8422, 0.7688], ["Y", 0.0093, 0.2504, 0.9324], ["O", 0.3278, 0.9216, 0.845], ["Hf", 0.8633, 0.8955, 0.8652], ["O", 0.7422, 0.0232, 0.7554], ["O", 0.1626, 0.4456, 0.9094], ["Hf", 0.1775, 0.2058, 0.8623], ["Hf", 0.451, 0.1112, 0.8743], ["O", 0.0075, 0.101, 0.6941], ["Y", 0.8854, 0.9678, 0.733], ["O", 0.2037, 0.1976, 0.9059], ["Hf", 0.333, 0.5412, 0.9338], ["Y", 0.1246, 0.9999, 0.9317], ["Y", 0.6728, 0.1978, 0.934], ["Hf", 0.1519, 0.5427, 0.7394], ["O", 0.9076, 0.8098, 0.7047], ["O", 0.0167, 0.4766, 0.6555], ["O", 0.5487, 0.0754, 0.7097], ["Y", 0.7577, 0.6653, 0.8023], ["O", 0.5395, 0.487, 0.8125], ["O", 0.1013, 0.1134, 0.7566], ["O", 0.9965, 0.049, 0.9583], ["O", 0.5177, 0.5679, 0.7151], ["O", 0.5216, 0.2166, 0.7627], ["Y", 0.8397, 0.5132, 0.8657], ["Hf", 0.505, 0.1897, 0.6818], ["Y", 0.4366, 0.3189, 0.9389], ["O", 0.3409, 0.6885, 0.9607], ["O", 0.7521, 0.6613, 0.8569], ["Y", 0.6797, 0.9591, 0.8001], ["O", 0.676, 0.859, 0.7086], ["O", 0.9619, 0.1121, 0.8728], ["Y", 0.9921, 0.4975, 0.8036], ["O", 0.6513, 0.3612, 0.7086], ["O", 0.3708, 0.7119, 0.9034], ["O", 0.5386, 0.0028, 0.8973], ["O", 0.1901, 0.9471, 0.7235], ["O", 0.3729, 0.2337, 0.7098], ["Hf", 0.2624, 0.8188, 0.8038], ["O", 0.8484, 0.1585, 0.6505], ["Y", 0.2041, 0.6851, 0.6768], ["O", 0.8437, 0.8934, 0.821], ["O", 0.9749, 0.8442, 0.8957], ["O", 0.7763, 0.5562, 0.7601], ["Y", 0.9823, 0.7279, 0.7407]]}, "structure_after_r2scan": {"lattice_angstrom": [[9.567, 5.524, 0.0], [-9.567, 5.524, 0.0], [0.0, 0.0, 45.736]], "sites_fractional": [["Ga", 0.004, 0.4936, 0.6146], ["Ga", 0.1678, 0.8318, 0.6151], ["Ga", 0.998, 0.997, 0.6047], ["Ga", 0.1699, 0.3319, 0.6126], ["Ga", 0.3389, 0.6618, 0.615], ["Ga", 0.3341, 0.1617, 0.6157], ["Ga", 0.5032, 0.4981, 0.6148], ["Ga", 0.6669, 0.8311, 0.6123], ["Ga", 0.4989, 0.9989, 0.6142], ["Ga", 0.665, 0.3262, 0.6132], ["Ga", 0.8307, 0.6569, 0.6155], ["Ga", 0.8356, 0.1657, 0.6109], ["N", 0.1688, 0.6647, 0.601], ["N", 0.3315, 0.9968, 0.5997], ["N", 0.169, 0.1628, 0.5993], ["N", 0.337, 0.4965, 0.5991], ["N", 0.4998, 0.8323, 0.5997], ["N", 0.4985, 0.3288, 0.6002], ["N", 0.6694, 0.6639, 0.5996], ["N", 0.8326, 0.9976, 0.5973], ["N", 0.6669, 0.1625, 0.5985], ["N", 0.8357, 0.4941, 0.6003], ["N", 0.9977, 0.8275, 0.6004], ["N", 0.0041, 0.3315, 0.5984], ["Ga", 0.1673, 0.6662, 0.5579], ["Ga", 0.3334, 0.9999, 0.5573], ["Ga", 0.1697, 0.1687, 0.5561], ["Ga", 0.3347, 0.5006, 0.557], ["Ga", 0.4992, 0.8333, 0.5572], ["Ga", 0.4997, 0.3331, 0.5575], ["Ga", 0.6668, 0.6657, 0.5572], ["Ga", 0.8312, 0.9996, 0.555], ["Ga", 0.6658, 0.166, 0.5565], ["Ga", 0.8338, 0.4988, 0.5575], ["Ga", 0.9996, 0.8297, 0.5565], ["Ga", 0.0009, 0.3341, 0.5564], ["N", 0.0, 0.5, 0.5427], ["N", 0.1667, 0.8333, 0.5427], ["N", 0.0, 0.0, 0.5427], ["N", 0.1667, 0.3333, 0.5427], ["N", 0.3333, 0.6667, 0.5427], ["N", 0.3333, 0.1667, 0.5427], ["N", 0.5, 0.5, 0.5427], ["N", 0.6667, 0.8333, 0.5427], ["N", 0.5, 0.0, 0.5427], ["N", 0.6667, 0.3333, 0.5427], ["N", 0.8333, 0.6667, 0.5427], ["N", 0.8333, 0.1667, 0.5427], ["Ga", 0.0, 0.5, 0.4999], ["Ga", 0.1667, 0.8333, 0.4999], ["Ga", 0.0, 0.0, 0.4999], ["Ga", 0.1667, 0.3333, 0.4999], ["Ga", 0.3333, 0.6667, 0.4999], ["Ga", 0.3333, 0.1667, 0.4999], ["Ga", 0.5, 0.5, 0.4999], ["Ga", 0.6667, 0.8333, 0.4999], ["Ga", 0.5, 0.0, 0.4999], ["Ga", 0.6667, 0.3333, 0.4999], ["Ga", 0.8333, 0.6667, 0.4999], ["Ga", 0.8333, 0.1667, 0.4999], ["N", 0.1667, 0.6667, 0.4859], ["N", 0.3333, 1.0, 0.4859], ["N", 0.1667, 0.1667, 0.4859], ["N", 0.3333, 0.5, 0.4859], ["N", 0.5, 0.8333, 0.4859], ["N", 0.5, 0.3333, 0.4859], ["N", 0.6667, 0.6667, 0.4859], ["N", 0.8333, 1.0, 0.4859], ["N", 0.6667, 0.1667, 0.4859], ["N", 0.8333, 0.5, 0.4859], ["N", 0.0, 0.8333, 0.4859], ["N", 1.0, 0.3333, 0.4859], ["Ga", 0.1667, 0.6667, 0.4431], ["Ga", 0.3333, 1.0, 0.4431], ["Ga", 0.1667, 0.1667, 0.4431], ["Ga", 0.3333, 0.5, 0.4431], ["Ga", 0.5, 0.8333, 0.4431], ["Ga", 0.5, 0.3333, 0.4431], ["Ga", 0.6667, 0.6667, 0.4431], ["Ga", 0.8333, 1.0, 0.4431], ["Ga", 0.6667, 0.1667, 0.4431], ["Ga", 0.8333, 0.5, 0.4431], ["Ga", 0.0, 0.8333, 0.4431], ["Ga", 1.0, 0.3333, 0.4431], ["N", 0.0, 0.5, 0.4291], ["N", 0.1667, 0.8333, 0.4291], ["N", 0.0, 0.0, 0.4291], ["N", 0.1667, 0.3333, 0.4291], ["N", 0.3333, 0.6667, 0.4291], ["N", 0.3333, 0.1667, 0.4291], ["N", 0.5, 0.5, 0.4291], ["N", 0.6667, 0.8333, 0.4291], ["N", 0.5, 0.0, 0.4291], ["N", 0.6667, 0.3333, 0.4291], ["N", 0.8333, 0.6667, 0.4291], ["N", 0.8333, 0.1667, 0.4291], ["Ga", 0.0, 0.5, 0.3863], ["Ga", 0.1667, 0.8333, 0.3863], ["Ga", 0.0, 0.0, 0.3863], ["Ga", 0.1667, 0.3333, 0.3863], ["Ga", 0.3333, 0.6667, 0.3863], ["Ga", 0.3333, 0.1667, 0.3863], ["Ga", 0.5, 0.5, 0.3863], ["Ga", 0.6667, 0.8333, 0.3863], ["Ga", 0.5, 0.0, 0.3863], ["Ga", 0.6667, 0.3333, 0.3863], ["Ga", 0.8333, 0.6667, 0.3863], ["Ga", 0.8333, 0.1667, 0.3863], ["N", 0.1667, 0.6667, 0.3723], ["N", 0.3333, 1.0, 0.3723], ["N", 0.1667, 0.1667, 0.3723], ["N", 0.3333, 0.5, 0.3723], ["N", 0.5, 0.8333, 0.3723], ["N", 0.5, 0.3333, 0.3723], ["N", 0.6667, 0.6667, 0.3723], ["N", 0.8333, 1.0, 0.3723], ["N", 0.6667, 0.1667, 0.3723], ["N", 0.8333, 0.5, 0.3723], ["N", 0.0, 0.8333, 0.3723], ["N", 1.0, 0.3333, 0.3723], ["H", 0.3333, 1.0, 0.35], ["H", 0.1667, 0.1667, 0.35], ["H", 0.3333, 0.5, 0.35], ["H", 0.5, 0.8333, 0.35], ["H", 0.6667, 0.6667, 0.35], ["H", 0.6667, 0.1667, 0.35], ["H", 0.8333, 0.5, 0.35], ["H", 0.0, 0.8333, 0.35], ["H", 1.0, 0.3333, 0.35], ["Ga", 0.9985, 0.4953, 0.999], ["Ga", 0.1636, 0.8342, 0.9979], ["Ga", 0.9988, 0.011, 0.998], ["Ga", 0.1735, 0.3396, 0.9999], ["Ga", 0.3306, 0.6701, 0.0008], ["Ga", 0.328, 0.1629, 0.0006], ["Ga", 0.4996, 0.5072, 1.0], ["Ga", 0.666, 0.8367, 0.008], ["Ga", 0.5019, 0.0064, 0.0003], ["Ga", 0.6621, 0.3388, 0.9995], ["Ga", 0.8371, 0.673, 0.9993], ["Ga", 0.8313, 0.1711, 0.0001], ["N", 0.1628, 0.6684, 0.0135], ["N", 0.3308, 0.9972, 0.0139], ["N", 0.1659, 0.1705, 0.0144], ["N", 0.3356, 0.5076, 0.0148], ["N", 0.499, 0.8369, 0.0146], ["N", 0.4938, 0.3365, 0.0139], ["N", 0.6693, 0.6702, 0.0143], ["N", 0.8321, 0.004, 0.0146], ["N", 0.6658, 0.1732, 0.0145], ["N", 0.8333, 0.5037, 0.0133], ["N", 0.0019, 0.8428, 0.0127], ["N", 0.003, 0.3332, 0.0142], ["Ga", 0.1653, 0.6669, 0.0562], ["Ga", 0.3323, 0.9991, 0.0564], ["Ga", 0.1666, 0.1674, 0.0565], ["Ga", 0.3333, 0.5004, 0.0569], ["Ga", 0.4979, 0.8338, 0.0577], ["Ga", 0.499, 0.3333, 0.0564], ["Ga", 0.6672, 0.665, 0.0575], ["Ga", 0.8359, 0.0028, 0.0575], ["Ga", 0.6667, 0.1679, 0.0566], ["Ga", 0.8335, 0.5, 0.056], ["Ga", 0.0011, 0.8352, 0.0557], ["Ga", 0.0011, 0.3338, 0.0565], ["N", 0.0, 0.5, 0.0708], ["N", 0.1667, 0.8333, 0.0708], ["N", 0.0, 0.0, 0.0708], ["N", 0.1667, 0.3333, 0.0708], ["N", 0.3333, 0.6667, 0.0708], ["N", 0.3333, 0.1667, 0.0708], ["N", 0.5, 0.5, 0.0708], ["N", 0.6667, 0.8333, 0.0708], ["N", 0.5, 0.0, 0.0708], ["N", 0.6667, 0.3333, 0.0708], ["N", 0.8333, 0.6667, 0.0708], ["N", 0.8333, 0.1667, 0.0708], ["Ga", 0.0, 0.5, 0.1136], ["Ga", 0.1667, 0.8333, 0.1136], ["Ga", 0.0, 0.0, 0.1136], ["Ga", 0.1667, 0.3333, 0.1136], ["Ga", 0.3333, 0.6667, 0.1136], ["Ga", 0.3333, 0.1667, 0.1136], ["Ga", 0.5, 0.5, 0.1136], ["Ga", 0.6667, 0.8333, 0.1136], ["Ga", 0.5, 0.0, 0.1136], ["Ga", 0.6667, 0.3333, 0.1136], ["Ga", 0.8333, 0.6667, 0.1136], ["Ga", 0.8333, 0.1667, 0.1136], ["N", 0.1667, 0.6667, 0.1276], ["N", 0.3333, 1.0, 0.1276], ["N", 0.1667, 0.1667, 0.1276], ["N", 0.3333, 0.5, 0.1276], ["N", 0.5, 0.8333, 0.1276], ["N", 0.5, 0.3333, 0.1276], ["N", 0.6667, 0.6667, 0.1276], ["N", 0.8333, 1.0, 0.1276], ["N", 0.6667, 0.1667, 0.1276], ["N", 0.8333, 0.5, 0.1276], ["N", 0.0, 0.8333, 0.1276], ["N", 1.0, 0.3333, 0.1276], ["Ga", 0.1667, 0.6667, 0.1704], ["Ga", 0.3333, 1.0, 0.1704], ["Ga", 0.1667, 0.1667, 0.1704], ["Ga", 0.3333, 0.5, 0.1704], ["Ga", 0.5, 0.8333, 0.1704], ["Ga", 0.5, 0.3333, 0.1704], ["Ga", 0.6667, 0.6667, 0.1704], ["Ga", 0.8333, 1.0, 0.1704], ["Ga", 0.6667, 0.1667, 0.1704], ["Ga", 0.8333, 0.5, 0.1704], ["Ga", 0.0, 0.8333, 0.1704], ["Ga", 1.0, 0.3333, 0.1704], ["N", 0.0, 0.5, 0.1844], ["N", 0.1667, 0.8333, 0.1844], ["N", 0.0, 0.0, 0.1844], ["N", 0.1667, 0.3333, 0.1844], ["N", 0.3333, 0.6667, 0.1844], ["N", 0.3333, 0.1667, 0.1844], ["N", 0.5, 0.5, 0.1844], ["N", 0.6667, 0.8333, 0.1844], ["N", 0.5, 0.0, 0.1844], ["N", 0.6667, 0.3333, 0.1844], ["N", 0.8333, 0.6667, 0.1844], ["N", 0.8333, 0.1667, 0.1844], ["Ga", 0.0, 0.5, 0.2271], ["Ga", 0.1667, 0.8333, 0.2271], ["Ga", 0.0, 0.0, 0.2271], ["Ga", 0.1667, 0.3333, 0.2271], ["Ga", 0.3333, 0.6667, 0.2271], ["Ga", 0.3333, 0.1667, 0.2271], ["Ga", 0.5, 0.5, 0.2271], ["Ga", 0.6667, 0.8333, 0.2271], ["Ga", 0.5, 0.0, 0.2271], ["Ga", 0.6667, 0.3333, 0.2271], ["Ga", 0.8333, 0.6667, 0.2271], ["Ga", 0.8333, 0.1667, 0.2271], ["N", 0.1667, 0.6667, 0.2411], ["N", 0.3333, 1.0, 0.2411], ["N", 0.1667, 0.1667, 0.2411], ["N", 0.3333, 0.5, 0.2411], ["N", 0.5, 0.8333, 0.2411], ["N", 0.5, 0.3333, 0.2411], ["N", 0.6667, 0.6667, 0.2411], ["N", 0.8333, 1.0, 0.2411], ["N", 0.6667, 0.1667, 0.2411], ["N", 0.8333, 0.5, 0.2411], ["N", 0.0, 0.8333, 0.2411], ["N", 1.0, 0.3333, 0.2411], ["H", 0.3333, 1.0, 0.2634], ["H", 0.1667, 0.1667, 0.2634], ["H", 0.3333, 0.5, 0.2634], ["H", 0.5, 0.8333, 0.2634], ["H", 0.6667, 0.6667, 0.2634], ["H", 0.6667, 0.1667, 0.2634], ["H", 0.8333, 0.5, 0.2634], ["H", 0.0, 0.8333, 0.2634], ["H", 1.0, 0.3333, 0.2634], ["O", 0.381, 0.2371, 0.8539], ["Y", 0.3447, 0.4115, 0.6841], ["Y", 0.6702, 0.0151, 0.6784], ["O", 0.2071, 0.6154, 0.8202], ["O", 0.8432, 0.264, 0.9053], ["Y", 0.5589, 0.4273, 0.7422], ["O", 0.0162, 0.5819, 0.7125], ["O", 0.0273, 0.3691, 0.7661], ["O", 0.3092, 0.7116, 0.7205], ["O", 0.6291, 0.3336, 0.9604], ["Y", 0.1173, 0.9799, 0.683], ["O", 0.2715, 0.9717, 0.9002], ["Y", 0.5914, 0.2972, 0.8087], ["O", 0.1027, 0.6621, 0.7713], ["O", 0.3055, 0.1358, 0.9609], ["O", 0.6998, 0.975, 0.8517], ["O", 0.0803, 0.6714, 0.8882], ["O", 0.516, 0.5078, 0.6547], ["Y", 0.9714, 0.6159, 0.934], ["O", 0.3495, 0.3091, 0.7659], ["O", 0.1606, 0.4225, 0.7065], ["O", 0.6152, 0.1914, 0.8471], ["O", 0.6025, 0.7362, 0.7821], ["O", 0.7081, 0.8397, 0.9003], ["O", 0.0899, 0.0029, 0.8501], ["Y", 0.4016, 0.6084, 0.8065], ["O", 0.5295, 0.2442, 0.9051], ["Y", 0.8338, 0.4646, 0.6803], ["O", 0.5079, 0.5352, 0.9598], ["Y", 0.6893, 0.7009, 0.6804], ["Hf", 0.5528, 0.8423, 0.8803], ["Y", 0.5021, 0.7419, 0.7393], ["Hf", 0.1683, 0.3019, 0.7742], ["O", 0.8392, 0.2422, 0.7042], ["O", 0.5027, 0.0218, 0.654], ["O", 0.7806, 0.5362, 0.9068], ["O", 0.1701, 0.3157, 0.6522], ["O", 0.5077, 0.0034, 0.9606], ["Hf", 0.1342, 0.8579, 0.8677], ["O", 0.3245, 0.1507, 0.6563], ["O", 0.238, 0.9738, 0.7848], ["O", 0.8224, 0.632, 0.6553], ["Y", 0.1918, 0.5576, 0.8678], ["O", 0.3005, 0.5274, 0.764], ["Hf", 0.0044, 0.2716, 0.68], ["Y", 0.822, 0.2102, 0.8618], ["O", 0.2757, 0.4202, 0.8533], ["O", 0.0418, 0.7482, 0.8295], ["O", 0.8227, 0.1716, 0.9609], ["O", 0.9651, 0.4285, 0.8493], ["Y", 0.0551, 0.9904, 0.8014], ["O", 0.4776, 0.6895, 0.8506], ["O", 0.6567, 0.3092, 0.6533], ["Y", 0.7061, 0.2014, 0.7443], ["Y", 0.3494, 0.8622, 0.9324], ["Y", 0.6989, 0.6582, 0.9246], ["O", 0.2106, 0.3675, 0.9599], ["O", 0.9963, 0.4751, 0.9596], ["Y", 0.5033, 0.4936, 0.8593], ["O", 0.1515, 0.8225, 0.9561], ["O", 0.4738, 0.5125, 0.9069], ["O", 0.1243, 0.2181, 0.8131], ["Hf", 0.3041, 0.1143, 0.7496], ["O", 0.4331, 0.8355, 0.793], ["O", 0.3412, 0.6461, 0.6544], ["O", 0.8446, 0.6884, 0.9593], ["O", 0.1541, 0.8317, 0.6554], ["O", 0.7778, 0.4912, 0.8206], ["O", 0.6877, 0.8523, 0.6514], ["O", 0.7591, 0.2631, 0.7926], ["O", 0.9102, 0.8437, 0.7688], ["Y", 0.0066, 0.2504, 0.9323], ["O", 0.3184, 0.9178, 0.8451], ["Hf", 0.8602, 0.9076, 0.8649], ["O", 0.7388, 0.0267, 0.7589], ["O", 0.159, 0.4444, 0.9088], ["Hf", 0.1808, 0.2152, 0.8626], ["Hf", 0.449, 0.1112, 0.873], ["O", 0.0106, 0.1046, 0.695], ["Y", 0.8817, 0.9726, 0.7337], ["O", 0.2082, 0.2017, 0.9061], ["Hf", 0.3304, 0.5385, 0.9332], ["Y", 0.1248, 0.0031, 0.9321], ["Y", 0.6655, 0.1879, 0.9342], ["Hf", 0.1475, 0.5445, 0.74], ["O", 0.904, 0.8129, 0.705], ["O", 0.0131, 0.4758, 0.6554], ["O", 0.5442, 0.0734, 0.7097], ["Y", 0.7504, 0.6702, 0.8017], ["O", 0.531, 0.4913, 0.8119], ["O", 0.0994, 0.1129, 0.7568], ["O", 0.9959, 0.0491, 0.9589], ["O", 0.5171, 0.5699, 0.7151], ["O", 0.5123, 0.2067, 0.7628], ["Y", 0.8669, 0.5676, 0.8634], ["Hf", 0.5026, 0.1878, 0.6821], ["Y", 0.4411, 0.3189, 0.9363], ["O", 0.3396, 0.6855, 0.9606], ["O", 0.7436, 0.6806, 0.8566], ["Y", 0.6686, 0.9439, 0.8016], ["O", 0.674, 0.8627, 0.7097], ["O", 0.9666, 0.1266, 0.8736], ["Y", 0.9537, 0.4673, 0.8018], ["O", 0.654, 0.3577, 0.7094], ["O", 0.3714, 0.7094, 0.9035], ["O", 0.5313, 0.9998, 0.898], ["O", 0.1865, 0.9451, 0.723], ["O", 0.375, 0.2377, 0.7103], ["Hf", 0.2454, 0.8056, 0.8047], ["O", 0.8502, 0.1601, 0.6502], ["Y", 0.2, 0.6814, 0.6776], ["O", 0.8424, 0.902, 0.8202], ["O", 0.9708, 0.8493, 0.8953], ["O", 0.7681, 0.5555, 0.7609], ["Y", 0.9772, 0.7287, 0.7412]]}, "definitions": "The barrier for holes is the channel's valence edge less the insulator's, and that for electrons is the insulator's conduction edge less the channel's. By our own rule, the glass's valence edge passes over one filled level for every 20 anions, which in oxides usually puts it 0.2 to 0.7 eV under the highest, and with nitrogen can put it further. Its conduction edge passes over up to as many empty levels that are spread over fewer than ten atoms.", "run_times": ["r²SCAN and HSE06 on the channel's crystal (4 atoms): 11 s on 16 vCPUs (Intel Xeon).", "melt, quench and vibrations of the glass with PET-MAD, 6 runs (98 atoms): 1,055 to 2,148 s each on 4 vCPUs (AMD EPYC, Intel Xeon).", "r²SCAN relaxation of the glass in the DFT code, 6 runs (98 atoms): 150 to 453 s each on 16 vCPUs (AMD EPYC, Intel Xeon).", "levels of the glass in the DFT code, once with HSE06 and twice with dielectric-dependent PBE0, 6 runs (98 atoms): 297 to 705 s each on 16 vCPUs (AMD EPYC, Intel Xeon).", "melt and quench of the insulator on the channel with PET-MAD, 10 runs (283 atoms): 652 to 1,603 s each on 16 vCPUs (AMD EPYC, Intel Xeon).", "r²SCAN relaxation of the stack in the DFT code, 10 runs (373 atoms): 377 to 908 s each on 16 vCPUs (AMD EPYC, Intel Xeon)."]}